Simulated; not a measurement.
{"formula": "Ba2BiInSe5", "space_group": "Cmc2_1", "property": "orbital make-up of the electronic states", "method": {"name": "r²SCAN+rVV10, with Löwdin's projections of the states", "program": "our DFT code", "known_error": "In our tests on 61 crystals, our DFT code and VASP agreed within 0.05 eV on a centre and 1 point on a share nine times in ten, but another choice of orbitals often changes a share by 10 to 60% of itself, and typically moves a centre by 0.1 eV, or by 0.3 for an early metal's d and 0.7 for a metal's p."}, "notes": ["Our DFT code projects the states on free atoms' orbitals, made orthogonal by Löwdin's method, and our own script averages over energy, so counts and shares are approximate.", "A shell's centre is the mean energy of the middle 80% of its filled states, over all its element's atoms, and its marks are the means around their 10% and 90% points. Its count includes its share of the bonds, so a formally empty shell has one too.", "Energies are from the valence-band top, and states are counted down to −17 eV. A shell may have gaps between its marks, so its centre is a mean and needn't be a level. Weight in a distant band can pull a mark far out, and the centre too.", "The shares of the highest filled and the lowest empty state are means over any states that are degenerate with them. Those within 0.3 eV can differ, since a flatter band nearby can outweigh that state.", "The rest of the states lies in shells that aren't named, such as most elements' outer s, or in no orbital, as between the atoms. Most metals' empty p shells aren't projected on, so their neighbours' counts and shares take in part of that weight.", "The empty d shell of Ba is projected on for the shares, and not for the counts.", "The d shell of Ba is wide enough to take in part of the neighbours' states, so its weight in the filled states can be too high.", "These states are calculated without spin–orbit coupling, which would split Ba 5p, Bi 6p, In 5p and Se 4p."], "caution": "The crystal's structure or ground state is in some doubt; see the notes after the results.", "structure": {"cell": {"a": 4.325, "b": 19.093, "c": 13.23}, "sites": [["Ba", "4a", 0, 0.1134, 0], ["Ba", "4a", 0, 0.129, 0.3735], ["Bi", "4a", 0, 0.2163, 0.6632], ["In", "4a", 0, 0.442, 0.2438], ["Se", "4a", 0, 0.045, 0.6322], ["Se", "4a", 0, 0.2847, 0.0177], ["Se", "4a", 0, 0.3125, 0.32], ["Se", "4a", 0, 0.3585, 0.6843], ["Se", "4a", 0, 0.4957, 0.914]], "relaxed_in": "r²SCAN+rVV10", "starting_structure": "a measured one from the Crystallography Open Database"}, "values": {"filled_shells": {"Ba 5p": {"electrons_per_atom": 6.0, "centre_eV": -12.33, "lower_mark_eV": -13.0, "upper_mark_eV": -11.4}, "Bi 6s": {"electrons_per_atom": 2.0, "centre_eV": -9.9, "lower_mark_eV": -13.1, "upper_mark_eV": -3.2}, "Bi 6p": {"electrons_per_atom": 2.3, "centre_eV": null, "lower_mark_eV": null, "upper_mark_eV": -1.8}, "In 5s": {"electrons_per_atom": 1.0, "centre_eV": -5.84, "lower_mark_eV": -12.4, "upper_mark_eV": -3.8}, "In 5p": {"electrons_per_atom": 1.6, "centre_eV": null, "lower_mark_eV": null, "upper_mark_eV": -1.4}, "Se 4p": {"electrons_per_atom": 4.9, "centre_eV": -1.69, "lower_mark_eV": -3.9, "upper_mark_eV": -0.6}}, "shares_within_0.3_eV_of_the_valence_band_top_percent": {"Se 4p": 82, "Bi 6s": 9, "Ba 5d": 3, "Bi 6p": 2, "In 5p": 1, "the rest": 2}, "shares_within_0.3_eV_of_the_conduction_band_bottom_percent": {"In 5s": 37, "Se 4p": 27, "In 5p": 10, "Ba 5d": 4, "Bi 6p": 4, "the rest": 17}, "shares_of_the_highest_filled_state_percent": {"Se 4p": 82, "Bi 6s": 11, "Ba 5d": 2, "Bi 6p": 2, "In 5p": 1, "the rest": 2}, "shares_of_the_lowest_empty_state_percent": {"In 5s": 40, "Se 4p": 24, "In 5p": 10, "Ba 5d": 5, "Bi 6p": 3, "the rest": 19}}, "ground_state": {"method": "r²SCAN+rVV10", "program": "our DFT code", "energy_above_hull_meV_per_atom": 0, "magnetic_order": "none"}, "notes_on_the_results": {"notes": ["Part of Bi 6p lies far down, among the s bands, which pull its lower mark down to −10.3 eV, and can pull its centre too, which comes out at −3.59 eV, so neither is given as a value.", "Part of In 5p lies far down, among the s bands, which pull its lower mark down to −12.7 eV, and can pull its centre too, which comes out at −5.24 eV, so neither is given as a value.", "The highest energy at which Ba 5p holds most of the states is −12.13 eV, with no empty range between that and the next filled states.", "The remaining notes are on the crystal's structure and ground state.", "Spin–orbit coupling narrows the gap in r²SCAN+rVV10 little, if at all. In our tests on such compounds of Pb, Bi or Po, that gap was typically 20 to 30% narrower than HSE06's, which may itself be too wide."]}, "run_times": {"this_property": ["Our DFT code, r²SCAN+rVV10 single point with density of states, 2 runs (18 atoms, 108 k-points, 845-point k-mesh for the density of states): 3.2 to 3.4 min each on 16 vCPUs (AMD EPYC).", "Of these, the runs added for the analysis of the shells (methods run: r²SCAN+rVV10) used 54 vCPU-minutes.", "Of these, the runs added for the analysis of the band edges (methods run: r²SCAN+rVV10) used 51 vCPU-minutes.", "A calculation may also rest on runs that weren't added for it."]}}